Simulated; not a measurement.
{"step": "[CH3][N]1[SiH]2[N]([CH3])[C]12[CH3]* → [CH3][N]1[Si]2[N]([CH3])[C]12[CH3]* + H*", "face": "Ni(111)", "about": "Part of a network of reactions for the thermal atomic layer deposition of Ni on itself. The slab was cut from the crystal at rev-vdW-DF2's lattice (a = 3.497 Å), and is 6.1 Å thick, with its lowest 50% of atoms held. It's a magnet in rev-vdW-DF2, with up to 0.7 μB on an atom, and the learned potentials that proposed its structures take no spin. In rev-vdW-DF2's tests of this slab with Cl, CO and an adatom, a finer k-mesh than the energies' moved an energy of adsorption by up to 0.01 eV (0.8%), a wider cell (where the site was the same) by 0.007 eV (0.4%), and more held layers by 0.01 eV (0.6%), where the percentages are of those energies' mean size. r²SCAN+rVV10 makes the clean slab a stronger magnet than rev-vdW-DF2 does (0.81 μB an atom against 0.65), and can stand apart on it: counted from CH₄ and H₂, it puts a C atom 0.48 eV higher, against at most 0.13 on the pure metals without spin.", "method": "Plane-wave PAW DFT in our DFT code. rev-vdW-DF2 made the structures and vibrations, from starts that learned potentials proposed, and r²SCAN+rVV10, optB88-vdW and RPBE are single points on those structures. optB88-vdW is close kin to rev-vdW-DF2, so their agreement shows little, and RPBE has no dispersion, so it binds large fragments too weakly. A star marks what is adsorbed. Each fragment is alone in its cell on a clean face, where a film that grows is crowded and rough. Energies are electronic, with no zero-point energy unless they say so. The slab is Ni64, with its lowest 32 atoms held, in a cell of 0.85 nm² by 25 Å, with a dipole correction. Its k-mesh is 2×2 shifted for structures and 3×3 shifted for energies, which are extrapolated from a Gaussian smearing of 0.2 eV. Each energy had a search for lower electronic states. rev-vdW-DF2's also tested for a magnet, and the other methods have spin only where it found one. Wavenumbers are with the slab held still, so by the reduced mass the stretch of a bond to one of its atoms is too low, by up to about half where that atom is much the lighter. Reactants and products are each at their lowest found, and apart, from runs that aren't among those timed here. For a metal complex that any cycle doses, a whole silane, H2, O2, O3 and N2O, that is only among the forms in which it lands from the gas. Free molecules and solids were relaxed in rev-vdW-DF2 too, in cells and meshes of their own, and each method has one cutoff for them and the slab. Atoms count as bonded within 1.22 times the sum of their covalent radii plus 0.1 Å, and hollows of different stacking aren't told apart.", "search": "The learned potential PET-MAD began 18 scans and 40 guesses with the bonds half made, and refined the lowest, which it also tried at 24 other places. Another learned potential climbed from 32 copies of the lowest tops. DFT tried 1 of the lowest paths, and a lower one may exist. Moves between sites and conformers are taken to be faster than the step. One calculator jumped between all these structures, which is the likely cause of any warning on its trajectory's energy.", "known_errors": ["Against 15 barriers of small molecules on Ru, Rh, Ir and NiAl, derived from measurements (three are those of functionals that match molecular beams, one of them RPBE), the mean absolute error was 0.41 eV (46% of the mean size) in rev-vdW-DF2, 0.50 (55%) in r²SCAN+rVV10, 0.35 (39%) in optB88-vdW and 0.16 (18%) in RPBE. On average rev-vdW-DF2 put the 7 from the gas 0.56 eV (77%) too low, the 5 splittings on the surface 0.29 eV (31%) too low and the 3 recombinations 0.28 eV (22%) too high. In rev-vdW-DF2, 29 differences between them of over 0.2 eV (0.87 on average) were 58% off, and 86% had the right sign. So rev-vdW-DF2 missed our pass mark (0.2 eV and 25%, with differences under 50% off and 85% right in sign). RPBE met it. Trends between faces are barely tested. No measured case had a halogen, a precursor or a large ligand, or was on Mo or a silicide.", "A random 162 steps were searched again on PET-MAD alone, about three times as hard and from another seed. In rev-vdW-DF2 its top was over 0.1 eV lower (about 14% of a typical barrier) in 24, and that much higher in 11. Only 10 of the lower ones were converged saddles that lead to the products, and those were at most 0.5 eV lower.", "As a test of the program alone, VASP made r²SCAN+rVV10 single points on the same structures for 1099 steps of smaller fragments without spin. Its barriers differed from our DFT code's by a mean 0.004 eV (0.6% of their mean size), and by at most 0.03."], "outcome": "The top is a saddle that was converged on DFT's forces, with a negative curvature along its mode. DFT relaxations from its two sides gave the structures before and after it. Those could stop at 0.05 eV/Å, so either may be a shelf and no true minimum.", "top_above_the_reactants_eV": {"rev-vdW-DF2": 0.02, "r²SCAN+rVV10": 0.05, "optB88-vdW": 0.04, "RPBE": 0.02, "range": "0.03 eV, of values near zero (0.03 eV without RPBE)"}, "top_above_the_free_molecule_eV": {"rev-vdW-DF2": -3.59, "r²SCAN+rVV10": -3.85, "optB88-vdW": -3.51, "RPBE": -2.42, "range": "1.43 eV, 43% of their mean size (0.34 eV without RPBE)", "signs": "agree"}, "reaction_energy_eV": {"rev-vdW-DF2": -0.3, "r²SCAN+rVV10": -0.25, "optB88-vdW": -0.29, "RPBE": -0.31, "range": "0.06 eV, 21% of their mean size (0.05 eV without RPBE)", "signs": "agree"}, "rates": {"about": "By transition-state theory, at kT/h over the highest in free energy of the top and the two sides, with no tunnelling, diffusion or count of equivalent paths. Where two fragments meet, a constant is per site, and is to be multiplied by both coverages. The adsorbate's atoms vibrate harmonically on a rigid slab, with imaginary modes and those under 50 cm⁻¹ raised to that, which understates the entropy of what is loosely bound.", "°C": [200, 300, 400], "forward": "In every method its free energy only falls, so it's at the theory's ceiling of kT/h, about 1e13 per s.", "backward": {"rev-vdW-DF2_zero_point_change_to_the_top_eV": -0.05, "rev-vdW-DF2_prefactor_over_the_top_at_300_°C_per_s": "1.6e+13", "log10_rate_constant_per_s": {"rev-vdW-DF2": [9.5, 10.1, 10.6], "r²SCAN+rVV10": [10.1, 10.6, 11.1], "optB88-vdW": [9.6, 10.3, 10.7], "RPBE": [9.4, 10.1, 10.6], "range": [0.7, 0.5, 0.5], "range_without_RPBE": [0.6, 0.5, 0.5]}}, "from_the_gas": {"about": "Of an ideal gas that is trapped at every collision, and then either leaves or takes this step, on 15 sites a nm².", "collisions_per_site_and_s_at_10_Pa": [7600.0, 6900.0, 6300.0], "log10_chance_per_collision": {"rev-vdW-DF2": [0.0, 0.0, 0.0], "r²SCAN+rVV10": [0.0, 0.0, 0.0], "optB88-vdW": [0.0, 0.0, 0.0], "RPBE": [0.0, 0.0, 0.0], "range": [0.0, 0.0, 0.0], "range_without_RPBE": [0.0, 0.0, 0.0]}}}, "in_rev-vdW-DF2": {"apart": {"[CH3][N]1[SiH]2[N]([CH3])[C]12[CH3]*": "Si to 3 Ni; H to 1 Ni", "[CH3][N]1[Si]2[N]([CH3])[C]12[CH3]*": "Si to 3 Ni", "H*": "H to 3 Ni"}, "along_the_path": {"before": {"eV_against_the_top_on_the_structures_mesh": -0.02, "parting_Si6–H7_Å": 1.77, "bonded": "Si to 3 Ni; H to 1 Ni"}, "top": {"eV_against_the_top_on_the_structures_mesh": 0.0, "parting_Si6–H7_Å": 1.99, "bonded": "Si to 3 Ni; H to 1 Ni"}, "after": {"eV_against_the_top_on_the_structures_mesh": -0.33, "parting_Si6–H7_Å": 3.01, "bonded": "Si to 3 Ni; H to 3 Ni"}}, "at_the_top": {"bonds_to_the_slab_Å": {"Si6–Ni(s)": [2.16, 2.26, 2.26], "H7–Ni(s)": [1.52]}, "own_bonds_Å": {"C1–N5": 1.44, "N5–Si6": 1.86, "Si6–N8": 1.86, "N8–C9": 1.44, "N5–C13": 1.34, "Si6–C13": 2.33, "N8–C13": 1.34, "C13–C14": 1.49}, "bader_charge_e": 0.66, "bader_charges_e": {"C1": 0.36, "N5": -1.4, "Si6": 1.68, "N8": -1.4, "C9": 0.36, "C13": 0.99, "C14": 0.02}, "work_function_eV": {"clean": 5.33, "with_it": 2.94}, "d_band_centre_of_the_bonded_atoms_when_clean_eV": -1.46, "moment_of_the_cell_μB": {"clean": 41.45, "with_it": 40.03}, "largest_move_of_a_slab_atom_Å": 0.11, "wavenumbers_cm-1": "428i 31 44 46 50 65 79 102 124 155 156 162 215 249 270 281 316 555 557 590 595 794 915 1009 1060 1087 1110 1129 1135 1269 1351 1380 1397 1416 1423 1429 1432 1437 1439 1512 1535 1739 2899 2904 2951 2959 2965 2971 2972 3005 3052", "structure_Å": "C1 0.00 0.00 3.57; H2 -0.52 -0.62 4.31; H3 1.00 0.26 3.95; H4 0.13 -0.59 2.66; N5 -0.77 1.17 3.23; Si6 -1.34 2.08 1.70; H7 -3.08 1.13 1.48; N8 -1.81 3.04 3.22; C9 -2.36 4.32 3.57; H10 -1.59 5.03 3.90; H11 -3.14 4.24 4.35; H12 -2.83 4.75 2.67; C13 -1.18 2.17 4.02; C14 -0.97 2.31 5.49; H15 -0.29 1.54 5.87; H16 -1.94 2.22 6.02; H17 -0.56 3.31 5.71; Ni(s) -2.56 1.36 0.07; Ni(s) 0.02 1.40 0.02; Ni(s) -1.23 3.58 0.02"}}, "doubts": ["Some of these results are doubtful; see the notes after them."], "notes_on_the_results": {"doubts": ["On PET-MAD the molecule broke as it landed in 69 of 112 tries, so it probably also has a faster way to split than this one."]}, "run_times": ["a search for a fragment's poses with the learned potential PET-MAD (81 atoms): 2,310 s on 16 vCPUs (Intel Xeon).", "a search for a step's saddles with the learned potential PET-MAD (81 atoms): 1,061 s on 16 vCPUs (AMD EPYC).", "rev-vdW-DF2 search for a saddle and its ends in our DFT code, with the learned potential PET-MAD choosing the steps (81 atoms): 1,288 s on 16 vCPUs (Intel Xeon).", "rev-vdW-DF2 relaxation of a slab in our DFT code (64 atoms): 78 s on 16 vCPUs (AMD EPYC).", "rev-vdW-DF2 single point on a slab in our DFT code, with a search for lower electronic states, 3 runs (64 to 81 atoms): 123 to 243 s each on 16 vCPUs (AMD EPYC, Intel Xeon).", "r²SCAN+rVV10 single point on a slab in our DFT code, with a search for lower electronic states, 2 runs (64 to 81 atoms): 525 to 859 s each on 16 vCPUs (AMD EPYC).", "optB88-vdW single point on a slab in our DFT code, with a search for lower electronic states, 2 runs (64 to 81 atoms): 364 to 463 s each on 16 vCPUs (Intel Xeon).", "RPBE single point on a slab in our DFT code, with a search for lower electronic states, 2 runs (64 to 81 atoms): 187 to 370 s each on 16 vCPUs (Intel Xeon).", "searches for saddles and their ends with a learned potential, and not DFT (81 atoms): 25 s on one shared H100.", "rev-vdW-DF2 force constants of an adsorbate by finite differences in our DFT code, 3 runs (81 atoms): 759 to 2,036 s each on 16 vCPUs (AMD EPYC, Intel Xeon)."]}